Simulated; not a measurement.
{"formula": "AgGaI2Br2", "space_group": "P1", "property": "band gap", "method": {"name": "HSE06, without phonons or spin–orbit coupling, but for the values that name the coupling", "program": "dft", "known_error": "In our tests on 80 compounds of Cu or Ag, HSE06 missed the measured gap by 0.35 eV on average, and was usually too narrow."}, "notes": ["The change that spin–orbit coupling makes to the gap is from HSE06 made self-consistent with it."], "structure": {"cell": {"a": 6.098, "b": 6.067, "c": 7.001, "alpha": 113.86, "beta": 115.18, "gamma": 90.33}, "sites": [["Ag", "1a", 0, 0, 0], ["Ga", "1a", 0.7652, 0.2472, 0.4992], ["I", "1a", 0.4203, 0.8578, 0.2514], ["I", "1a", 0.6145, 0.5844, 0.7451], ["Br", "1a", 0.1245, 0.1552, 0.7387], ["Br", "1a", 0.8608, 0.379, 0.2642]], "relaxed_in": "r²SCAN+rVV10", "starting_structure": "a calculated one from the Open Quantum Materials Database"}, "values": {"band_gap_eV": 3.59, "gap_type": "direct", "valence_top_at": "Γ", "conduction_bottom_at": "Γ", "least_direct_gap_eV": 3.59, "band_gap_with_spin_orbit_eV": 3.37, "least_direct_gap_with_spin_orbit_eV": 3.37}, "ground_state": {"method": "r²SCAN+rVV10", "program": "dft", "energy_above_hull_meV_per_atom": 4, "band_gap_eV": 2.87, "band_gap_with_spin_orbit_eV": 2.7, "magnetic_order": "none"}, "run_times": {"this_property": ["HSE06 single point with band energies, 2 runs (6 atoms): 12 s (3×3×3 k-mesh, bands at 2 k-points) and 19 s (48 k-points, bands at 5 k-points) on 16 vCPUs (AMD EPYC).", "HSE06+SOC single point with band energies (6 atoms, 3×3×3 k-mesh, bands at 2 k-points): 77 s on 16 vCPUs (AMD EPYC).", "Together these used 29 vCPU-minutes."]}}